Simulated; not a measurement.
{"property": "core-level binding energies and their shifts (XPS)", "surface": "bare Ge(100), with buckled dimers (p(2×2))", "species": "AlEt3 (triethylaluminium), adsorbed whole. Its Al is bonded to 1 Ge of the surface.", "structure_from": "r²SCAN+rVV10 in our DFT code relaxed it, after a search with a learned potential. It's the lowest structure found in which the adsorbate stays whole, but the search also met a lower product of a reaction. In that functional it lies at -1.34 eV from the clean slab and the free adsorbate.", "series": ["Core levels after adsorption of compounds of Al on bare Ge(100), with buckled dimers (p(2×2)), changing the ligands", "Core levels after adsorption of AlEt3 on the bare (100) faces of group IV, changing the crystal", "Core levels after adsorption of AlEt3 on Ge(100), changing how the surface is ended"], "slab": "The slab was cut from the bulk crystal, with 7 atomic layers and an H-capped back. The lowest 2 layers and their H are held. Here its cell has 56 Ge, 31 H, Al and 6 C in all, on 1.28 nm², which makes 0.78 of the added species per nm². The p(2×2) buckling stands in for the real face's closely related c(4×2).", "definition": "A binding energy is the energy that takes one electron out of that atom's core shell, with the other electrons relaxed and the nuclei held, as in the main line of an X-ray photoelectron spectrum (XPS). It counts from the clean face's vacuum level, with the substrate's own lines held where they are on the clean face, as spectra are aligned in practice. A measured spectrum counts from the sample's Fermi level, and so lies several eV lower, so it's the distances between the lines here, the substrate's included, that compare with one. A shift is this line less the other, so that a positive one is a higher binding energy. Its initial-state part is the change in the depth of the shell's Kohn–Sham level without a hole, and its final-state part is the rest, which is negative where the hole is better screened. Satellites, multiplets and vibrations are left out.", "method": "Plane-wave PAW DFT in VASP 6.6.1, in r²SCAN, HSE06 and PBEsol, all on that one structure, with a cutoff of 450 eV, real-space projectors, Gaussian smearing of 0.05 eV, a shifted 2×2 mesh, and the Coulomb kernel cut off across the vacuum. The PAW files are Ge_d, H, Al_GW and C. Each energy is the difference of two self-consistent total energies, with and without the hole (ΔSCF). The hole is spherical and has no spin, and the rest of the core is frozen. The runs have no spin. The electron leaves the slab. Our own classical correction turns the thin slab, with a hole in every cell, into a thick solid with one hole. It treats the hole as a charge in a layered dielectric (after Komsa and Pasquarello, Phys. Rev. Lett. 110, 095505, 2013), whose permittivity is the slab's own answer to a field in r²SCAN. With a hole the bands' fillings are held, with few or no empty bands, so VASP's warnings of too few bands and of their order are expected. The energy is minimised until a step gains under 3 meV, or for at most 16 steps (twice, if those still gain over 30), in PBEsol from the ground state's orbitals, and then in each other functional from the last one's. That aims at the state which grows out of the ground state, though where the hole pulls an empty level down, electrons can drift into it. Ge's 3d shell is in the valence, so a hole in its 3p shell stands in for one in 3d. HSE06 took one point of that mesh, plus r²SCAN's change from there to the whole mesh. Charges are Bader's, from critic2, and count the hole's own. They're only a rough guide to a shift, since a hole makes its atom's basin swell, and the border between two atoms of one element moves easily. So a species' gain of Bader electrons overstates what the hole draws from the slab, most of all where its atom is bonded to the surface. A bond here is a distance within about 0.4 Å of the sum of two covalent radii.", "scale": "The calculation gives only differences, so each functional is made to match one measured line of each element, which no shift depends on: Al 2p3/2 at 72.7 eV from the Fermi level in aluminium (as given by Preobrajenski et al., 2021), with HSE06 made to match r²SCAN on AlCl3 gas instead; C 1s at 290.84 eV in CH4 gas (as given by Wang and Chong, 2025); Ge 3d5/2 at 36.85 eV in GeH4 gas (our estimate from the unresolved doublet's 36.9 eV in Perry and Jolly, 1973, on a later calibration). ", "known_errors": "Our lab check was on bare and ended faces of Si, Ge, diamond and SiC, small organic molecules on Si and Ge, and bare III–V faces. r²SCAN missed 31 measured shifts between two lines of one element in one sample by 0.12 eV on average, or 25% of their mean size (HSE06 by 0.12 eV and PBEsol by 0.14 eV), and by 0.6 at most, and had the right sign in 24 of the 25 of 0.2 eV or more. It missed 6 distances between lines of unlike elements by 0.17 eV on average, or 0.06% (HSE06 by 0.16 eV and PBEsol by 0.24 eV), and by 0.3 at most. In a change of those from one species or surface to another it missed by 0.23 eV, or 25% of the changes' mean size. That met our own marks. It had no case like this one, with such a species on this sort of substrate, so these values' errors may be larger. The scale of Al is set in a metallic crystal, and carries over to other materials less well. On such scales r²SCAN's binding energies of gases were off from measurements by -0.1 to +0.1 eV for Sn, -1.2 to -0.3 eV for Ti, -1.1 to -0.3 eV for Cr, +0.3 to +0.4 eV for Fe and +0.2 to +0.9 eV for Co (at most 0.3%), and no other element was tested. A distance between such a line and another element's has that error too, and shifts between like compounds should be surer. On the molecules by which we chose the PAW files, r²SCAN's shifts differed on average from those of all-electron PySCF, whose whole core relaxes, by 0.15 eV for Al (6%; 6 molecules; 0.09 eV in the final-state part alone), 0.05 eV for C (1%; 10 molecules; 0.03 eV in the final-state part alone) and 0.04 eV for Ge (1%; 5 molecules; 0.10 eV in the final-state part alone). In tests on a few insulators and semiconductors, a line moved by 0.03 eV on average and 0.16 at most with the holes twice as far apart, at the same coverage (21 holes, in PBEsol); by 0.03 eV on average and 0.10 at most with a thicker slab (9 holes, in PBEsol); by 0.01 eV on average and 0.08 at most with a finer k-mesh (15 holes, in PBEsol); by 0.03 eV on average and 0.13 at most with a cutoff of 600 eV and exact projectors (9 holes, in r²SCAN). No shift of a surface species from a free molecule was checked against measurements, and such a one also has the error of the face's vacuum level. The lines are for this coverage, and include the field of the species in the other cells. In three PBEsol tests outside metals, a quarter of the coverage moved a line by 0.14 to 0.37 eV, or 14 to 27% of the species' change to the vacuum level. A line also depends on its structure: bonds 0.02 Å shorter moved one molecule's Hf 4f by 0.22 eV.", "substrate": {"about": "Its own lines are of a hole on one atom near the clean slab's middle, which is only 4 Å under its outermost atoms, moved by their initial-state shifts to the mean of that element's atoms there.", "binding_energy_eV": {"Ge 3d5/2": {"r²SCAN": 33.8, "HSE06": 33.82, "PBEsol": 33.82}}, "standard_deviation_of_those_atoms'_levels_in_r²SCAN_eV": {"Ge": 0.07}, "electronic_permittivity_in_the_slab's_middle_in_r²SCAN": 16.6, "change_of_the_vacuum_level_from_the_clean_face's_in_r²SCAN_eV": 0.02}, "lines": [{"line": "Al 2p3/2", "atom": "Al1", "which_is": "Al in AlEt3, bonded to 3 C, and to Ge of the surface", "atoms_like_it_with_itself": 1, "bond_lengths_ang": {"C": [1.98, 2.0, 2.02], "surface Ge": [2.62]}, "height_over_the_clean_face's_outermost_heavy_atom_ang": 2.2, "binding_energy_eV": {"r²SCAN": 76.36, "HSE06": 76.23, "PBEsol": 76.34}, "shifts": [{"from": "free AlEt3's Al bonded to 3 C", "eV": {"r²SCAN": -2.54, "HSE06": -2.64, "PBEsol": -2.54}, "initial-state_part_in_r²SCAN_eV": -0.33, "final-state_part_in_r²SCAN_eV": -2.21}], "in_r²SCAN": {"bader_charge_without_and_with_the_hole_e": [2.21, 1.97], "species'_gain_of_bader_electrons_with_the_hole": 0.57, "correction_for_the_hole's_images_already_included_eV": 2.66}}, {"line": "C 1s", "atom": "C2", "which_is": "C in AlEt3, bonded to 2 H, C and Al", "atoms_like_it_with_itself": 3, "bond_lengths_ang": {"H": [1.1, 1.1], "C": [1.53], "Al": [2.0]}, "height_over_the_clean_face's_outermost_heavy_atom_ang": 2.5, "binding_energy_eV": {"r²SCAN": 287.69, "HSE06": 287.66, "PBEsol": 287.79}, "shifts": [{"from": "free AlEt3's C bonded to 2 H, C and Al", "eV": {"r²SCAN": -1.67, "HSE06": -1.74, "PBEsol": -1.69}, "initial-state_part_in_r²SCAN_eV": 0.05, "final-state_part_in_r²SCAN_eV": -1.72}], "in_r²SCAN": {"bader_charge_without_and_with_the_hole_e": [-0.55, -1.31], "species'_gain_of_bader_electrons_with_the_hole": 0.19, "range_of_the_like_atoms'_initial-state_shifts_from_this_one_eV": [-0.27, 0.26], "correction_for_the_hole's_images_already_included_eV": 2.77}}, {"line": "C 1s", "atom": "C3", "which_is": "C in AlEt3, bonded to 3 H and C", "atoms_like_it_with_itself": 1, "bond_lengths_ang": {"H": [1.09, 1.09, 1.1], "C": [1.53]}, "height_over_the_clean_face's_outermost_heavy_atom_ang": 3.1, "binding_energy_eV": {"r²SCAN": 288.86, "HSE06": 288.81, "PBEsol": 288.85}, "shifts": [{"from": "free AlEt3's C bonded to 3 H and C", "eV": {"r²SCAN": -1.49, "HSE06": -1.54, "PBEsol": -1.52}, "initial-state_part_in_r²SCAN_eV": -0.03, "final-state_part_in_r²SCAN_eV": -1.46}], "in_r²SCAN": {"bader_charge_without_and_with_the_hole_e": [0.02, -1.1], "species'_gain_of_bader_electrons_with_the_hole": 0.13, "correction_for_the_hole's_images_already_included_eV": 2.98}}, {"line": "C 1s", "atom": "C4", "which_is": "C in AlEt3, bonded to 3 H and C", "atoms_like_it_with_itself": 2, "bond_lengths_ang": {"H": [1.09, 1.09, 1.11], "C": [1.53]}, "height_over_the_clean_face's_outermost_heavy_atom_ang": 2.1, "binding_energy_eV": {"r²SCAN": 288.94, "HSE06": 288.93, "PBEsol": 288.9}, "shifts": [{"from": "free AlEt3's C bonded to 3 H and C", "eV": {"r²SCAN": -1.41, "HSE06": -1.42, "PBEsol": -1.46}, "initial-state_part_in_r²SCAN_eV": 0.66, "final-state_part_in_r²SCAN_eV": -2.07}], "in_r²SCAN": {"bader_charge_without_and_with_the_hole_e": [0.1, -1.11], "species'_gain_of_bader_electrons_with_the_hole": 0.18, "range_of_the_like_atoms'_initial-state_shifts_from_this_one_eV": [0.0, 0.44], "correction_for_the_hole's_images_already_included_eV": 2.7}}, {"line": "Ge 3d5/2", "atom": "Ge5", "which_is": "surface Ge bonded to 3 Ge, and to Al of the species", "atoms_like_it_with_itself": 1, "bond_lengths_ang": {"Ge": [2.48, 2.48, 2.5], "species Al": [2.62]}, "height_over_the_clean_face's_outermost_heavy_atom_ang": -0.2, "binding_energy_eV": {"r²SCAN": 33.41, "HSE06": 33.46, "PBEsol": 33.46}, "shifts": [{"from": "the substrate's own line", "eV": {"r²SCAN": -0.39, "HSE06": -0.36, "PBEsol": -0.36}, "initial-state_part_in_r²SCAN_eV": -0.42, "final-state_part_in_r²SCAN_eV": 0.03}], "in_r²SCAN": {"bader_charge_without_and_with_the_hole_e": [-0.21, -0.45], "correction_for_the_hole's_images_already_included_eV": 2.3}}], "agreement_of_the_functionals": {"shifts_whose_sign_they_agree_on": 5, "shifts_whose_sign_they_disagree_on": 0, "their_mean_span": "0.06 eV, or 4% of the shifts' mean size"}, "clean_face's_top_atoms'_binding_energies_in_r²SCAN_eV": ["Ge bonded to 3 Ge, 0.0 Å deep: 33.29", "Ge bonded to 4 Ge, 1.6 Å deep: 33.65", "Ge bonded to 3 Ge, 0.8 Å deep: 33.86"], "structure": {"about": "In Å, with z along the outward normal. The atoms with lines are numbered, and the rest of the species and the slab's nearest atoms follow.", "cell_ang": [[11.313, 0.0, 0.0], [0.0, 11.313, 0.0], [0.0, 0.0, 24.0]], "atoms": ["Al1 0.00 0.00 0.00", "C2 1.91 0.48 0.36", "C3 -0.12 -2.79 0.97", "C4 2.33 1.89 -0.03", "Ge5 0.15 -1.07 -2.39", "C -0.84 -1.44 1.06", "H -0.57 -3.56 1.61", "H -0.14 -3.19 -0.05", "H 0.93 -2.71 1.26", "H -0.88 -1.12 2.11", "H -1.89 -1.57 0.77", "H 1.76 2.66 0.50", "H 3.39 2.10 0.12", "H 2.09 2.11 -1.10", "H 2.58 -0.25 -0.10", "H 2.07 0.36 1.44", "C -2.54 1.31 -0.73", "C -1.09 1.63 -0.47", "H -2.69 0.53 -1.48", "H -3.10 1.03 0.17", "H -3.12 2.23 -1.11", "H -0.99 2.38 0.31", "H -0.62 2.06 -1.37", "Ge 7.47 2.87 -2.91", "Ge 3.20 1.53 -2.96", "Ge -1.65 -2.02 -3.81", "Ge 1.09 0.67 -3.88", "Ge 1.85 -2.80 -3.01", "Ge 4.91 -0.18 -2.17", "Ge 6.56 0.79 -3.83", "Ge 9.58 3.77 -3.79", "Ge 10.54 5.46 -2.16", "Ge 5.74 4.60 -2.14"]}, "run_times": ["the ground state of a slab in VASP, in PBEsol and then r²SCAN, with its answer to a field (94 atoms): 1,209 s on 16 vCPUs (Intel Xeon).", "the ground state of a slab in VASP, in PBEsol and then r²SCAN and then HSE06 (94 atoms): 2,546 s on 16 vCPUs (Intel Xeon).", "a core hole of a slab in VASP, in PBEsol and then r²SCAN, 5 runs (94 atoms): 395 to 729 s each on 16 vCPUs (AMD EPYC, Intel Xeon).", "a core hole of a slab in VASP, in PBEsol and then r²SCAN and then HSE06, 5 runs (94 atoms): 1,088 to 1,962 s each on 16 vCPUs (AMD EPYC, Intel Xeon)."]}